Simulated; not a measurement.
{"formula": "Mg9InGa2", "space_group": "P4/mmm", "property": "relaxed structure and formation energy", "method": {"name": "r²SCAN", "program": "dft", "known_error": "On alloys and other crystals with few anions or none in our tests, it missed measured formation enthalpies by 0.05 eV per atom and volumes by 1.5% on average. Its competing phases and elements may have used any of our builds. Put on one zero, their energies agreed within 0.13 meV per atom in nine of ten, but about one magnetic run in fifty ended in another state."}, "notes": ["A learned potential took the relaxation's first steps, and DFT finished it. No distortion of lower symmetry was looked for, except any that an order of spins or orbitals brings, so the crystal may be unstable against one.", "The hull is built from a list of measured and predicted phases of these elements, in the same method. Most of those were relaxed by a learned potential and then loosely by DFT, which in a few left the potential's cell as it was.", "The states at the Fermi level are averaged over about 0.1 eV.", "A label such as Mg1 counts that element's sites, in the structure's order.", "The formation energy is relative to hcp Mg, tetragonal In and α-Ga.", "Our list of phases has no other structure of this formula, so none was compared."], "structure": {"cell": {"a": 4.361, "c": 13.094}, "sites": [["Mg", "1a", 0, 0, 0], ["Mg", "2e", 0, 0.5, 0.5], ["Mg", "2g", 0, 0, 0.3373], ["Mg", "4i", 0, 0.5, 0.1749], ["In", "1c", 0.5, 0.5, 0], ["Ga", "2h", 0.5, 0.5, 0.3364]], "relaxed_in": "r²SCAN", "before_relaxation": {"source": "a calculated one from the Alexandria database", "space_group": "P4/mmm", "cell": {"a": 4.41, "c": 13.117}, "sites": [["Mg", "1a", 0, 0, 0], ["Mg", "2e", 0, 0.5, 0.5], ["Mg", "2g", 0, 0, 0.337], ["Mg", "4i", 0, 0.5, 0.1745], ["In", "1c", 0.5, 0.5, 0], ["Ga", "2h", 0.5, 0.5, 0.3367]]}}, "values": {"formation_energy_eV_per_atom": -0.088, "energy_above_hull_meV_per_atom": 31, "cohesive_energy_eV_per_atom": 2.04, "band_gap_eV": 0.0, "states_at_fermi_level_per_eV_per_atom": 0.39, "unenhanced_sommerfeld_coefficient_mJ_per_K2_per_mol_of_atoms": 0.93, "density_g_per_cm3": 3.15, "volume_Å3_per_atom": 20.75, "magnetic_order": "none", "dimensions_of_bonding": 3, "is_polar": false, "nearest_neighbours_Å": {"Mg–Ga": 3.04, "Mg–Mg": 3.05, "Mg–In": 3.08}, "neighbours": {"Mg1": "4 In at 3.08 Å and 8 Mg at 3.16 Å [cuboctahedron]", "Mg2": "8 Mg (4 at 3.05 and 4 at 3.08 Å) and 4 Ga at 3.06 Å [cuboctahedron]", "Mg3": "8 Mg at 3.05 Å and 4 Ga at 3.08 Å [cuboctahedron]", "Mg4": "2 Ga at 3.04 Å, 8 Mg (2 at 3.05, 4 at 3.08 and 2 at 3.16 Å) and 2 In at 3.16 Å [cuboctahedron]", "In": "12 Mg (4 at 3.08 and 8 at 3.16 Å) [cuboctahedron]", "Ga": "12 Mg (4 at 3.04, 4 at 3.06 and 4 at 3.08 Å) [cuboctahedron]"}, "lowest_mixture_of_other_formulas": [{"formula": "Mg5Ga2", "space_group": "Ibam", "share_of_atoms": 0.583, "formation_energy_eV_per_atom": -0.142, "structure_is_from": "the Materials Project"}, {"formula": "Mg3In", "space_group": "Pm-3m", "share_of_atoms": 0.333, "formation_energy_eV_per_atom": -0.111, "structure_is_from": "the Materials Project"}, {"formula": "Mg", "share_of_atoms": 0.083}], "energy_above_that_mixture_meV_per_atom": 31}, "notes_on_the_results": {"notes": ["The relaxed crystal is itself among the listed phases, one from Alexandria.", "No moments survive from a start with parallel spins."]}, "run_times": {"relaxation_and_ground_state": ["The learned potential PET-MAD, first guess at the structure, which DFT may not use (12 atoms): 12 s on 4 vCPUs (AMD EPYC).", "r²SCAN single point, 4 runs (12 atoms): from 11 s (128 k-points, light settings) to 20 s (128 k-points, spin-polarised, light settings) on 4 vCPUs (AMD EPYC), summing to 67 s.", "r²SCAN relaxation (12 atoms, 144 k-points, 4 steps): 7 s on 16 vCPUs (AMD EPYC).", "r²SCAN single point with band energies (12 atoms, 243 k-points, bands at 111 k-points): 12 s on 16 vCPUs (AMD EPYC).", "Together these used 10 vCPU-minutes."]}}